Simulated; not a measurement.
{"reaction": "LaCp2(SiMe3) → LaCp2 + SiMe3", "what": "Loss of SiMe3 from bis(cyclopentadienyl)(trimethylsilyl)lanthanum as a radical, in the gas", "ligands": {"Cp": "cyclopentadienyl", "SiMe3": "trimethylsilyl"}, "about": "Each species is calculated as one uncharged molecule in vacuum, in its lowest form found, whatever its form in a real solid, liquid or vapour. Molecules are chosen to fill series, and some have never been made.", "series": ["Loss of SiMe3 from MCp2(SiMe3) as a radical, in the gas", "Loss of X from LaCp2X as a radical, in the gas", "Loss of SiMe3 from La(SiMe3)Z2 as a radical, in the gas"], "method": {"program": "The DFT code, in Gaussian basis sets, with all electrons and scalar relativity (X2C).", "structures": "Shapes, conformers and spins were searched with the learned potential OrbMol-v2. The lowest few of each spin were then relaxed in PBE0-D3(BJ), which also gave the harmonic vibrations. That used x2c-TZVPPall on C and H, and the energies' basis on other atoms.", "energies": "Single points on those structures, each with a search for lower electronic states, in x2c-TZVPPall (quadruple zeta from K on) with added diffuse functions, and with no counterpoise correction. Open shells are unrestricted, and so is a singlet where that lowers it. Each species has the spin that is lowest in ωB97M-V, which is the main method. ωB97M(2) is a double hybrid. Its second-order term can fail badly for a partly filled d shell, above all in the first row.", "CCSD(T)": "On restricted Hartree–Fock orbitals, in x2c-TZVPPall, plus MP2's change on going to x2c-QZVPPall with added diffuse functions. Hf to Hg instead have cc-pwCVTZ-PP and cc-pwCVQZ-PP, with core potentials. The valence is correlated, with any shells just under it, and the rest is frozen. It isn't extrapolated to a complete basis.", "thermal_terms": "An ideal gas at 1 bar, of rigid rotors with PBE0-D3(BJ)'s unscaled harmonic vibrations. The entropy of modes under about 100 cm⁻¹ is damped by Grimme's formula. Only one conformer counts, so entropies and free energies of floppy molecules are rough. All the methods share these terms, and the spin–orbit shift.", "charges_and_bond_orders": "Intrinsic charges and spin populations come from the DFT code's own form of intrinsic atomic orbitals, and bond orders are Wiberg–Mayer indices in similar orbitals.", "spin_orbit_coupling": "Its shift is that of self-consistent two-component PBE0, in a triple-zeta basis with spin–orbit core potentials on heavy atoms. A light degenerate radical has its first-order lowering instead, and a free F, Cl or Br atom has its hydride's shift plus that lowering (an atom's from the DFT code's built-in PBE atom)."}, "check_against_measurements": "This reaction counts as unchecked, as the check had too few cases like it. On 30 measured transition metals' bond enthalpies (nearly all to F, Cl or methyl, and none of them to Zr or Hf), ωB97M-V is off by a mean of 18 kJ/mol (4.8%), and passes the marks that were set beforehand.", "check_of_the_search": "Of 139 random reactions that were searched again, with 2.5 times the effort and other random starts, 0 of 263 species and 2 of 32 saddles came out over 4 kJ/mol lower. The largest fall in a barrier was 41 kJ/mol (13%). The reaction enthalpies moved by a mean of 0.1 kJ/mol (0.04%). That leaves out 1 whose repeat hadn't ended.", "doubts": ["Some of these results are doubtful; see the notes after them."], "products_less_reactants": {"enthalpy_at_298_K_kJ_per_mol": {"ωB97M-V": 238.9, "PBE0-D3(BJ)": 218.5, "r²SCAN-D4": 202.9, "ωB97M(2)": 228.9, "CCSD(T)": 240.7}, "its_parts_kJ_per_mol": {"ωB97M-V electronic energy": 244.2, "spin–orbit shift": -0.1, "PBE0-D3(BJ) zero-point energy": -4.1, "heating to 298 K": -1.2}, "ωB97M-V_Gibbs_energy_at_1_bar_kJ_per_mol": {"298 K": 182, "500 K": 141, "700 K": 100}, "D3(BJ)_dispersion's_part_of_PBE0's_value_kJ_per_mol": 25.0}, "the_broken_bond_in_PBE0-D3(BJ)": {"ligand": "SiMe3", "distances_Å": {"La–Si": 3.045}, "bond_order": 0.8, "relaxed_force_constant_N_per_m": 73, "ligand's_intrinsic_charge_e": -0.31, "ligand's_Bader_charge_e": -0.53, "electronic_energy_to_part_the_unrelaxed_fragments_kJ_per_mol": 237, "their_relaxation_afterwards_kJ_per_mol": {"the rest": -1, "the ligand": -13}}, "ceilings_on_the_rate": {"method": "A rough ceiling, as no path was searched: the equilibrium constant, times the rate at which the two products would rejoin if every collision of hard spheres 5 Å across did so, and at most kT/h. A barrier to rejoining, a change of spin or the need to line up makes the real rate lower, perhaps by powers of ten. It's the forward rate alone, in the high-pressure limit, so a small molecule at a reactor's pressure can be far slower, and a surface far faster. The rates aren't checked against measurements, and an error of 10 kJ/mol changes one 8-fold at 300 °C. The methods share their entropies, whose error can be tenfold too, and isn't in the spread.", "200 °C": {"log10_of_the_rate_per_s": {"ωB97M-V": -6.4, "PBE0-D3(BJ)": -4.2, "r²SCAN-D4": -2.5, "ωB97M(2)": -5.3, "CCSD(T)": -6.6}, "spread_across_methods_in_powers_of_ten": 4.2, "in_ωB97M-V": {"set_by": "the products' parting", "ΔH_kJ_per_mol": 236, "log10_of_the_prefactor_of_exp(−ΔH/RT)_per_s": 19.7}}, "300 °C": {"log10_of_the_rate_per_s": {"ωB97M-V": -1.8, "PBE0-D3(BJ)": 0.1, "r²SCAN-D4": 1.5, "ωB97M(2)": -0.9, "CCSD(T)": -2.0}, "spread_across_methods_in_powers_of_ten": 3.4, "in_ωB97M-V": {"set_by": "the products' parting", "ΔH_kJ_per_mol": 235, "log10_of_the_prefactor_of_exp(−ΔH/RT)_per_s": 19.6}}, "400 °C": {"log10_of_the_rate_per_s": {"ωB97M-V": 1.5, "PBE0-D3(BJ)": 3.1, "r²SCAN-D4": 4.3, "ωB97M(2)": 2.2, "CCSD(T)": 1.3}, "spread_across_methods_in_powers_of_ten": 2.9, "in_ωB97M-V": {"set_by": "the products' parting", "ΔH_kJ_per_mol": 233, "log10_of_the_prefactor_of_exp(−ΔH/RT)_per_s": 19.6}}}, "species": [{"species": "LaCp2(SiMe3)", "name": "bis(cyclopentadienyl)(trimethylsilyl)lanthanum", "formula": "C13H19LaSi", "spin": "singlet", "starts_relaxed": {"by the learned potential": 32, "by DFT, until clearly higher": 3}, "in_PBE0-D3(BJ)": {"bonds_to_the_centre": [{"ligand": "Cp", "count": 1, "binds": "by 5 of its 5 possible donor atoms", "distances_Å": {"La–C": [2.74, 2.752, 2.774, 2.794, 2.804]}, "sum_of_those_bonds'_orders": 1.19, "ligand's_intrinsic_charge_e": -0.32}, {"ligand": "Cp", "count": 1, "binds": "by 5 of its 5 possible donor atoms", "distances_Å": {"La–C": [2.747, 2.754, 2.781, 2.782, 2.794]}, "sum_of_those_bonds'_orders": 1.19, "ligand's_intrinsic_charge_e": -0.32}, {"ligand": "SiMe3", "count": 1, "distances_Å": {"La–Si": 3.045}, "bond_order": 0.8, "relaxed_force_constant_N_per_m": 73, "ligand's_intrinsic_charge_e": -0.31}], "angles_degrees": {"Cp–La–Cp": [129], "Cp–La–Si": [99]}, "centre's_charge_e": {"intrinsic": 0.95, "Bader": 1.73}, "dipole_moment_D": 4.8, "highest_filled_level_eV": -4.95, "orbital_gap_eV": 3.49, "zero_point_energy_kJ_per_mol": 728.1, "entropy_at_298_K_J_per_mol_K": 587, "strongest_harmonic_infrared_bands_[cm⁻¹,km/mol]": [[788, 376], [847, 201], [1038, 60], [3022, 103], [3099, 72]], "atoms_Å": "La 0.000 0.000 0.000; C 1.137 -0.642 2.409; C 0.682 -1.884 1.919; C 1.485 -2.234 0.816; C 2.437 -1.214 0.627; C 2.221 -0.225 1.609; H 0.739 -0.113 3.263; H -0.125 -2.472 2.327; H 1.386 -3.134 0.227; H 3.216 -1.201 -0.124; H 2.805 0.674 1.748; C -0.421 2.740 -0.223; C -1.617 2.167 -0.706; C -2.277 1.552 0.377; C -1.483 1.737 1.527; C -0.339 2.475 1.158; H 0.293 3.309 -0.802; H -1.981 2.217 -1.723; H -3.231 1.050 0.339; H -1.721 1.385 2.520; H 0.452 2.793 1.821; C -3.287 -1.840 1.783; Si -2.352 -1.930 0.126; C -3.695 -1.657 -1.202; C -1.898 -3.771 -0.068; H -3.701 -0.844 1.960; H -2.634 -2.075 2.628; H -4.118 -2.553 1.799; H -4.112 -0.647 -1.166; H -3.296 -1.809 -2.209; H -4.522 -2.362 -1.067; H -1.196 -4.100 0.703; H -1.434 -3.970 -1.038; H -2.790 -4.403 0.005"}}, {"species": "LaCp2", "name": "bis(cyclopentadienyl)lanthanum", "formula": "C10H10La", "spin": "doublet", "⟨S²⟩_in_ωB97M-V": 0.751, "starts_relaxed": {"by the learned potential": 32, "by DFT, until clearly higher": 2}, "in_PBE0-D3(BJ)": {"bonds_to_the_centre": [{"ligand": "Cp", "count": 1, "binds": "by 5 of its 5 possible donor atoms", "distances_Å": {"La–C": [2.745, 2.759, 2.76, 2.773, 2.783]}, "sum_of_those_bonds'_orders": 1.26, "ligand's_intrinsic_charge_e": -0.35}, {"ligand": "Cp", "count": 1, "binds": "by 5 of its 5 possible donor atoms", "distances_Å": {"La–C": [2.728, 2.752, 2.758, 2.793, 2.802]}, "sum_of_those_bonds'_orders": 1.25, "ligand's_intrinsic_charge_e": -0.35}], "angles_degrees": {"Cp–La–Cp": [129]}, "centre's_charge_e": {"intrinsic": 0.71, "Bader": 1.33}, "centre's_intrinsic_spin_population": 0.95, "dipole_moment_D": 2.79, "highest_filled_level_eV": -3.16, "orbital_gap_eV": 1.9, "zero_point_energy_kJ_per_mol": 436.6, "entropy_at_298_K_J_per_mol_K": 441, "strongest_harmonic_infrared_bands_[cm⁻¹,km/mol]": [[261, 32], [764, 126], [778, 149], [796, 33], [1033, 91]], "atoms_Å": "La 0.000 0.000 0.000; C 1.328 -2.401 0.289; C 1.629 -1.962 -1.016; C 0.455 -2.049 -1.793; C -0.576 -2.543 -0.972; C -0.040 -2.754 0.316; H 2.026 -2.481 1.109; H 2.596 -1.629 -1.365; H 0.362 -1.790 -2.837; H -1.592 -2.738 -1.283; H -0.574 -3.156 1.167; C 0.038 2.046 -1.839; C -0.129 2.722 -0.611; C 1.061 2.590 0.130; C 1.968 1.827 -0.629; C 1.338 1.495 -1.848; H -0.683 1.994 -2.641; H -1.011 3.268 -0.305; H 1.253 3.006 1.110; H 2.974 1.563 -0.339; H 1.782 0.935 -2.658"}}, {"species": "SiMe3", "name": "trimethylsilyl radical", "formula": "C3H9Si", "smiles": "C[Si](C)C", "spin": "doublet", "⟨S²⟩_in_ωB97M-V": 0.751}], "notes_on_the_results": {"doubts": ["CCSD(T) is unsure for LaCp2, whose T1 diagnostic is 0.070."]}, "run_times": ["search over shapes, conformers and spins, with the learned potential OrbMol-v2, 3 runs (13 to 34 atoms): 19 to 228 s each on 4 vCPUs (AMD EPYC).", "PBE0-D3(BJ) relaxations and vibrations, in the DFT code, 2 runs (21 to 34 atoms): 525 to 934 s each on 16 vCPUs (AMD EPYC).", "single points in four functionals, with PBE0's charges and bond orders, in the DFT code, 2 runs (21 to 34 atoms): 377 to 859 s each on 16 vCPUs (AMD EPYC).", "PBE0-D3(BJ) relaxations and vibrations, in the DFT code (13 atoms): 36 s on 4 vCPUs (AMD EPYC).", "single points in four functionals, with PBE0's charges and bond orders, in the DFT code (13 atoms): 38 s on 4 vCPUs (AMD EPYC).", "PBE0 single points without and with spin–orbit coupling, in the DFT code (34 atoms): 46 s on 16 vCPUs (AMD EPYC).", "CCSD(T) in a triple-zeta basis, and MP2 in a quadruple-zeta one, in the DFT code (34 atoms): 117 s on one H200.", "PBE0 single points without and with spin–orbit coupling, in the DFT code (21 atoms): 123 s on 8 vCPUs (AMD EPYC).", "CCSD(T) in a triple-zeta basis, and MP2 in a quadruple-zeta one, in the DFT code (21 atoms): 235 s on one H100.", "PBE0 single points without and with spin–orbit coupling, in the DFT code (13 atoms): 22 s on 4 vCPUs (AMD EPYC).", "CCSD(T) in a triple-zeta basis, and MP2 in a quadruple-zeta one, in the DFT code (13 atoms): 49 s on 16 vCPUs (AMD EPYC).", "PBE0-D3(BJ) single points of the two unrelaxed fragments, in the DFT code (21 atoms): 43 s on 16 vCPUs (AMD EPYC)."]}